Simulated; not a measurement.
{"formula": "Ti6NiCu", "space_group": "I4/mmm", "property": "orbital make-up of the electronic states", "method": {"name": "r²SCAN, with Löwdin's projections of the states", "program": "our DFT code", "known_error": "In our tests on 61 crystals, our DFT code and VASP agreed within 0.05 eV on a centre and 1 point on a share nine times in ten, but another choice of orbitals often changes a share by 10 to 60% of itself, and typically moves a centre by 0.1 eV, or by 0.3 for an early metal's d and 0.7 for a metal's p."}, "notes": ["Our DFT code projects the states on free atoms' orbitals, made orthogonal by Löwdin's method, and our own script averages over energy, so counts and shares are approximate.", "A shell's centre is the mean energy of the middle 80% of its filled states, over all its element's atoms, and its marks are the means around their 10% and 90% points. Its count includes its share of the bonds, so a formally empty shell has one too.", "Energies are from the Fermi level, and states are counted down to −12 eV, or −17 for Ti 3d. A shell may have gaps between its marks, so its centre is a mean and needn't be a level. Weight in a distant band can pull a mark far out, and the centre too.", "Densities of states are of both spins, and are converged to about 5%, except beside narrow peaks and in dips. Those at the Fermi level are averaged over about 0.1 eV, so beside a steep edge they take in its tail.", "The rest of the states lies in shells that aren't named, such as most elements' outer s, or in no orbital, as between the atoms. Most metals' empty p shells aren't projected on, so their neighbours' counts and shares take in part of that weight."], "caution": "The crystal's structure or ground state is in some doubt; see the notes after the results.", "values": {"filled_shells": {"Ti 3d": {"electrons_per_atom": 3.0, "centre_eV": -1.32, "lower_mark_eV": -3.3, "upper_mark_eV": -0.3}, "Ni 3d": {"electrons_per_atom": 8.8, "centre_eV": -2.43, "lower_mark_eV": -3.5, "upper_mark_eV": -1.2}, "Cu 3d": {"electrons_per_atom": 9.6, "centre_eV": -3.72, "lower_mark_eV": -4.1, "upper_mark_eV": -2.4}}, "states_at_the_fermi_level_per_eV_per_atom": 0.78, "mean_states_per_eV_per_atom_in_ranges_from_the_fermi_level": {"−1.5 to 0 eV": 1.23, "−0.3 to 0 eV": 0.98, "0 to 0.3 eV": 1.01, "0 to 1.5 eV": 1.32}, "shares_at_the_fermi_level_percent": {"Ti 3d": 73, "Ni 3d": 7, "Cu 3d": 1, "the rest": 19}, "states_at_the_fermi_level_per_eV_per_atom_of_its_element": {"Ti 3d": 0.76, "Ni 3d": 0.46, "Cu 3d": 0.066}}, "structure": {"cell": {"a": 4.145, "c": 14.383}, "sites": [["Ti", "4e", 0, 0, 0.2498], ["Ti", "8g", 0, 0.5, 0.1136], ["Ni", "2a", 0, 0, 0], ["Cu", "2b", 0, 0, 0.5]], "relaxed_in": "r²SCAN", "starting_structure": "a calculated one from the Alexandria database"}, "ground_state": {"method": "r²SCAN", "program": "our DFT code", "energy_above_hull_meV_per_atom": 45, "magnetic_order": "antiferromagnetic", "kind_of_order_is_decided_in_this_method": false}, "notes_on_the_results": {"notes": ["Within 1.5 eV of the Fermi level the density of states, per eV and atom and averaged over about 0.1 eV, is highest (1.89) at +1.35 eV. Within 1.5 eV of the Fermi level it is lowest (0.76) at −0.05 eV.", "The remaining notes are on the crystal's structure and ground state.", "The magnetic order is undecided, since the lowest states are too close to rank with confidence. DFT often gives a metal weak moments that the real one lacks, so this one's may not be real."]}, "run_times": {"this_property": ["Our DFT code, r²SCAN single point with density of states (16 atoms, 405 k-points, 2,601-point k-mesh for the density of states, spin-polarised): 3.6 min on 16 vCPUs (AMD EPYC)."]}}